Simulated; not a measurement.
{"formula": "Au2Zn", "space_group": "I4/mmm", "property": "Bader charges", "method": {"name": "r²SCAN, with Bader's analysis of the density", "program": "our DFT code", "known_error": "In our tests on over 100 crystals, our DFT code's and VASP's mean charges of an element differed by 0.01 e in the median, and by about 0.3 e at most, in perchlorates, where our DFT code's match a calculation with all the electrons."}, "notes": ["A Bader charge is not an oxidation state: in a salt it's usually smaller, and in an alloy it also counts how the atoms share the space.", "Our own script averages the atoms' charges, and gives any maximum of the density on a bond between two like atoms of a non-metal or metalloid to those atoms.", "Electrons between the atoms, as in an electride, count as an atom's unless the density has a maximum there.", "The values leave out spin–orbit coupling."], "structure": {"cell": {"a": 3.013, "c": 10.744}, "sites": [["Au", "4e", 0, 0, 0.3458], ["Zn", "2a", 0, 0, 0]], "relaxed_in": "r²SCAN", "starting_structure": "a calculated one from the Alexandria database"}, "values": {"mean_charges_e": {"Au": -0.33, "Zn": 0.66}, "mean_basin_volumes_Å3": {"Au": 18.9, "Zn": 10.9}}, "ground_state": {"method": "r²SCAN", "program": "our DFT code", "energy_above_hull_meV_per_atom": 7, "magnetic_order": "none"}, "notes_on_the_results": {"notes": ["The remaining notes are on the crystal's structure and ground state.", "The crystal's relaxation began in space group Cmcm with 6 atoms in the primitive cell, and ended within 0.03 Å of the higher symmetry of space group I4/mmm."]}, "run_times": {"this_property": ["Our DFT code, r²SCAN single point with Bader charges (3 atoms, 4,608 k-points): 21 s on 4 vCPUs (Intel Xeon)."]}}